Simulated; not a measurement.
{"formula": "Rb4NpPu3Te8", "space_group": "R-3m", "property": "magnetic ground state among collinear orders", "method": {"name": "r²SCAN+rVV10", "program": "dft", "known_error": "On compounds of Ce, Yb and the actinides in our tests, it told rightly whether a magnet has a net moment or is an antiferromagnet in 29 of 41, and gave moments to 30 of 43 that have no magnetic order."}, "notes": ["The moments are spins alone, and a site's is that within a sphere whose radius is about 0.4 of its atom's shortest bond.", "A label such as Te1 counts that element's sites, in the structure's order.", "A partly filled 5f shell has several states in r²SCAN, and a calculation can end in one that is up to 0.1 eV per atom above the lowest, with another gap and another ranking of the magnetic orders.", "The moments on neptunium and plutonium are the spins alone, without the orbital moment, which opposes the spin and is usually as large or larger. The real moments on neptunium and plutonium, and their order, may be quite different, or they may vanish. With five 5f electrons plutonium's real moment is about 1 μB at most, and with six it is zero, so a larger spin here doesn't mean a larger real moment.", "Spin–orbit coupling, which is left out, splits the 5f bands of neptunium and plutonium, and may change the band gap markedly.", "With moments on an open 5f shell, the gap in r²SCAN+rVV10 was typically one to two thirds of HSE06's in our tests, both without spin–orbit coupling, which may narrow them."], "caution": "Some of these results are doubtful; see the notes after them.", "structure": {"cell": {"a": 9.226, "c": 25.13}, "sites": [["Rb", "3a", 0, 0, 0], ["Rb", "9e", 0.5, 0, 0], ["Np", "3b", 0, 0, 0.5], ["Pu", "9d", 0.5, 0, 0.5], ["Te", "6c", 0, 0, 0.2344], ["Te", "18h", 0.1663, 0.8337, 0.5683]], "relaxed_in": "r²SCAN+rVV10", "starting_structure": "a calculated one from the Alexandria database"}, "values": {"magnetic_order": "ferromagnetic", "kind_of_order_is_decided_in_this_method": false, "net_moment_μB_per_formula_unit": 19.0, "magnetisation_T": 0.36, "site_moments_μB": {"Np": 3.83, "Pu": 5.0, "Te1": -0.09, "Te2": -0.08}, "list_of_orders": null}, "ground_state": {"method": "r²SCAN+rVV10", "program": "dft", "energy_above_hull_meV_per_atom": 0}, "notes_on_the_results": {"notes": ["The magnetic order is undecided, since the lowest states are too close to rank with confidence. One of them has opposed spins and no net moment, and the values are for another.", "This is the lowest state found from eight collinear starts. With the full k-points, and relaxed only where that promised a gain, the best other state lies within 0.1 meV per Np or Pu atom of it. The best other state turns over less often than the simplest orders do, as with two layers up and two down, or unevenly, as with one spin in four.", "The rougher runs and the final ones disagree by far more than their k-points explain, so they probably reached different fillings of the orbitals. So the differences from parallel spins in rougher runs aren't couplings of the spins, and the order is in doubt.", "Its bands and formation energy have no values with spin–orbit coupling, since the further runs for that didn't find the crystal's gap again, even without the coupling.", "The sizes of their spin moments in μB with the coupling, and in brackets without it, are: Np 3.68 (3.79), Pu 4.81 (5.02), net 18.47 (19.00) per formula unit."]}}